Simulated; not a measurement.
{"material": "amorphous Ti₀.₈Tm₀.₂O₁.₉ on 4H-SiC", "family": "amorphous insulators on GaN and silicon carbide", "design": {"channel": "4H-SiC", "host": "Ti", "guest": "Tm", "share": 0.2, "nitrogen": 0}, "what": "one cell of amorphous Ti₀.₈Tm₀.₂O₁.₉", "formula": "Ti32Tm8O76", "method": "Quenched from the melt with the learned potential PET-MAD, which also gave the vibrations, and relaxed with its cell in r²SCAN (our DFT code). The gap with vibrations is from one snapshot, so its difference from the gap at rest is noisy. A gap is at Γ. It passes over one filled level for every 20 anions, and up to as many empty ones that are spread over fewer than ten atoms. Our DFT code is version 0.2.0, and VASP is version 6.6.1, in our patched build r10. PET-MAD gives forces in two ways, as the gradient of its energy and by a quicker direct prediction, which needn't agree with it. This cell was quenched with the gradient, and the glasses in the method's own check against measurements with the direct forces. The optical permittivity is from r²SCAN in VASP.", "check_against_measurements": {"summary": "Barriers for holes were compared with 18 photoemission values from three groups, mostly of simple oxides on GaN. A change of insulator within one group's values was 0.63 eV off, against 1.03 eV for predicting no change, but among the metal oxides alone it was hardly better than predicting no change. Barriers for electrons failed the same check (1.6 eV off, no better than no change), and oxynitrides, the interface's own dipole and the other properties are unchecked.", "properties": {"barrier for holes": {"bar": "missed, with an error in a change of 0.63 eV, where 0.5 was allowed and predicting no change gives 1.03", "least_change_taken_as_resolved": "0.65 eV"}}, "failed": {"barrier for electrons": "an error in a change of 1.63 eV, against a bar of 0.50 and 1.60 for predicting no change"}}, "known_limit": "Against 12 measured cases on GaN and SiC, ten of this method's conduction edges were within about 0.8 eV, as often high as low. MgO's was about 3 eV too low, and that of an oxide of Al and Ti 1.5 eV too high. So a change in the barrier for electrons between insulators was no better than predicting none. Where our DFT code holds a lanthanide's 4f shell in the core, it uses pslibrary's PAW files with an added f projector. That projector was set by agreement with VASP, so a repeat in VASP isn't wholly independent.", "caveats": ["The learned potential treated Tm as Lu. DFT has Tm with its 4f shell in the core, so the edges leave out any 4f levels.", "By our own rule, a cell is partly crystallised if its cations' strongest Bragg peak is over half a perfect crystal's. Glassy ones have 0.15 to 0.4 of it, and some lie between.", "The hybrid's gaps of these glasses can miss those of real films by about 2 eV either way. Silica's is 9.9 eV against a measured 8.9 (Afanas'ev and Stesmans, 2000), and MgO's barriers on GaN are 2.3 eV for holes and 0.1 for electrons, against a measured 1.2 and 2.8 (Supardan and colleagues, 2019)."], "quench_ps": 14.4, "partly_crystallised": false, "density_g_cm3": 4.563, "optical_permittivity_zz": 4.639, "gap_ev": {"r2scan": 3.393, "hse06": 4.615, "dielectric_dependent_pbe0": 5.044, "dielectric_dependent_pbe0_with_vibrations": 4.929}, "cations": {"Ti": {"anions_around": 5.469, "median_bond_angstrom": 1.92}, "Tm": {"anions_around": 6.875, "median_bond_angstrom": 2.283}}, "largest_force_left_ev_angstrom": 0.026, "structure_from_learned_potential": {"lattice_angstrom": [[11.458, 0.0, 0.0], [0.0, 11.458, 0.0], [0.0, 0.0, 11.458]], "sites_fractional": [["Ti", 0.5629, 0.693, 0.3372], ["O", 0.603, 0.9868, 0.2221], ["O", 0.9498, 0.5961, 0.1363], ["O", 0.0435, 0.5604, 0.6293], ["O", 0.6878, 0.5531, 0.7595], ["O", 0.52, 0.3675, 0.3268], ["Ti", 0.9207, 0.897, 0.4437], ["Ti", 0.3062, 0.756, 0.3247], ["O", 0.4965, 0.0677, 0.0205], ["Tm", 0.488, 0.2601, 0.4898], ["O", 0.7258, 0.0485, 0.0103], ["O", 0.9405, 0.5586, 0.3709], ["Tm", 0.9075, 0.7308, 0.9985], ["Tm", 0.4078, 0.9042, 0.0899], ["O", 0.0664, 0.7094, 0.8841], ["O", 0.9559, 0.9806, 0.5904], ["O", 0.0748, 0.4143, 0.824], ["Tm", 0.356, 0.624, 0.0875], ["O", 0.8458, 0.7198, 0.7027], ["O", 0.5051, 0.5244, 0.0201], ["Ti", 0.1074, 0.5503, 0.9033], ["Ti", 0.4012, 0.118, 0.8858], ["O", 0.856, 0.3236, 0.9474], ["O", 0.2891, 0.0356, 0.9812], ["Ti", 0.5358, 0.3693, 0.9677], ["Ti", 0.9663, 0.1412, 0.5527], ["O", 0.4125, 0.6358, 0.2803], ["O", 0.1288, 0.7014, 0.3296], ["O", 0.112, 0.1052, 0.2449], ["O", 0.446, 0.8416, 0.3382], ["O", 0.6452, 0.3586, 0.8595], ["O", 0.8701, 0.3848, 0.2145], ["O", 0.469, 0.0262, 0.7797], ["O", 0.7972, 0.1185, 0.7923], ["Ti", 0.9091, 0.4455, 0.0665], ["Ti", 0.7097, 0.7199, 0.7723], ["O", 0.0132, 0.1379, 0.8864], ["O", 0.5909, 0.7231, 0.6601], ["O", 0.0417, 0.9416, 0.359], ["Ti", 0.2185, 0.1073, 0.1281], ["Ti", 0.1835, 0.3961, 0.1505], ["O", 0.3151, 0.4629, 0.2185], ["Tm", 0.2847, 0.5257, 0.6263], ["O", 0.3762, 0.8069, 0.7325], ["O", 0.3576, 0.4111, 0.4784], ["O", 0.7219, 0.6903, 0.9345], ["Ti", 0.9042, 0.231, 0.8262], ["Ti", 0.9153, 0.5866, 0.5258], ["O", 0.1997, 0.5344, 0.0355], ["O", 0.8539, 0.3802, 0.7306], ["Ti", 0.6264, 0.1113, 0.1124], ["Ti", 0.155, 0.7444, 0.506], ["Ti", 0.0302, 0.4055, 0.6738], ["Tm", 0.221, 0.0392, 0.3867], ["O", 0.9799, 0.7531, 0.5215], ["Ti", 0.7709, 0.4573, 0.8644], ["O", 0.6183, 0.1274, 0.4381], ["O", 0.0934, 0.0146, 0.053], ["Ti", 0.1411, 0.043, 0.8939], ["Ti", 0.5238, 0.9848, 0.4034], ["Ti", 0.6371, 0.642, 0.0708], ["O", 0.7296, 0.4829, 0.0438], ["Ti", 0.7473, 0.8817, 0.2423], ["O", 0.2383, 0.5939, 0.8067], ["O", 0.1837, 0.3669, 0.6293], ["O", 0.1626, 0.7611, 0.6602], ["O", 0.518, 0.7442, 0.0923], ["O", 0.1441, 0.1283, 0.5316], ["O", 0.5224, 0.9328, 0.553], ["O", 0.4267, 0.2745, 0.902], ["O", 0.2414, 0.8642, 0.4445], ["O", 0.0134, 0.2273, 0.6816], ["O", 0.917, 0.5453, 0.9224], ["O", 0.2405, 0.1423, 0.8022], ["O", 0.4058, 0.0854, 0.4105], ["O", 0.2806, 0.7844, 0.1766], ["Ti", 0.9876, 0.6885, 0.2628], ["O", 0.7229, 0.189, 0.2341], ["O", 0.6402, 0.5901, 0.2335], ["Tm", 0.6794, 0.3865, 0.2228], ["Tm", 0.9955, 0.8272, 0.7212], ["O", 0.6548, 0.8863, 0.7974], ["O", 0.0491, 0.3845, 0.0559], ["O", 0.614, 0.3741, 0.5869], ["O", 0.0116, 0.811, 0.1449], ["O", 0.0968, 0.3771, 0.2896], ["O", 0.5847, 0.2782, 0.0901], ["O", 0.8718, 0.788, 0.3268], ["O", 0.8125, 0.1991, 0.5668], ["O", 0.658, 0.8162, 0.3665], ["O", 0.2515, 0.2613, 0.108], ["O", 0.3185, 0.0215, 0.2113], ["O", 0.8621, 0.9886, 0.1827], ["O", 0.4563, 0.5213, 0.6821], ["Ti", 0.587, 0.5552, 0.6184], ["Ti", 0.7628, 0.9867, 0.87], ["O", 0.8057, 0.0, 0.4023], ["O", 0.3653, 0.2086, 0.6173], ["O", 0.1438, 0.9109, 0.8164], ["O", 0.538, 0.5892, 0.4551], ["Ti", 0.2479, 0.7616, 0.8216], ["O", 0.7672, 0.5385, 0.548], ["Ti", 0.9549, 0.3684, 0.3525], ["Ti", 0.7699, 0.3622, 0.5641], ["Ti", 0.4123, 0.4782, 0.3518], ["Ti", 0.5085, 0.8849, 0.7015], ["O", 0.9428, 0.403, 0.5206], ["O", 0.3215, 0.775, 0.9583], ["O", 0.9479, 0.2028, 0.3969], ["O", 0.7594, 0.3379, 0.4004], ["Ti", 0.2202, 0.2087, 0.6522], ["O", 0.8856, 0.8881, 0.8778], ["O", 0.2731, 0.6407, 0.4798], ["Ti", 0.0125, 0.9679, 0.1881], ["Ti", 0.7656, 0.1632, 0.385], ["O", 0.7487, 0.7757, 0.13]]}, "structure_after_r2scan": {"lattice_angstrom": [[11.699, 0.134, -0.096], [0.134, 11.057, -0.163], [-0.096, -0.163, 11.536]], "sites_fractional": [["Ti", 0.5656, 0.697, 0.3396], ["O", 0.6045, 0.9817, 0.2107], ["O", 0.954, 0.587, 0.1413], ["O", 0.9965, 0.5796, 0.6702], ["O", 0.7013, 0.5594, 0.7442], ["O", 0.5181, 0.3709, 0.3325], ["Ti", 0.9289, 0.8983, 0.442], ["Ti", 0.3149, 0.7555, 0.3219], ["O", 0.4936, 0.0689, 0.019], ["Tm", 0.4839, 0.2626, 0.4976], ["O", 0.7273, 0.0467, 0.0053], ["O", 0.9409, 0.5588, 0.3752], ["Tm", 0.9072, 0.7239, 0.004], ["Tm", 0.413, 0.9083, 0.0939], ["O", 0.0649, 0.7027, 0.8872], ["O", 0.9615, 0.9855, 0.5843], ["O", 0.0765, 0.4059, 0.8321], ["Tm", 0.3582, 0.6187, 0.0854], ["O", 0.8314, 0.7362, 0.6568], ["O", 0.5079, 0.5215, 0.0226], ["Ti", 0.1186, 0.545, 0.9065], ["Ti", 0.3913, 0.121, 0.8891], ["O", 0.8527, 0.3182, 0.946], ["O", 0.2854, 0.0321, 0.9803], ["Ti", 0.5389, 0.3683, 0.9644], ["Ti", 0.9737, 0.1463, 0.549], ["O", 0.4242, 0.634, 0.2715], ["O", 0.1351, 0.695, 0.3275], ["O", 0.1114, 0.109, 0.2418], ["O", 0.4496, 0.8451, 0.3357], ["O", 0.6467, 0.3722, 0.859], ["O", 0.8693, 0.3775, 0.216], ["O", 0.4588, 0.0292, 0.7807], ["O", 0.7881, 0.1168, 0.7844], ["Ti", 0.9105, 0.4293, 0.0673], ["Ti", 0.7208, 0.7303, 0.7627], ["O", 0.0021, 0.1175, 0.8719], ["O", 0.5925, 0.7308, 0.6641], ["O", 0.0444, 0.9436, 0.3568], ["Ti", 0.2148, 0.106, 0.1251], ["Ti", 0.1782, 0.3961, 0.1583], ["O", 0.307, 0.4647, 0.2293], ["Tm", 0.2907, 0.5353, 0.6259], ["O", 0.3773, 0.8001, 0.7319], ["O", 0.3575, 0.4107, 0.4836], ["O", 0.726, 0.6679, 0.9259], ["Ti", 0.8966, 0.2279, 0.8188], ["Ti", 0.9012, 0.595, 0.5314], ["O", 0.1961, 0.5299, 0.0459], ["O", 0.851, 0.3818, 0.7339], ["Ti", 0.626, 0.1095, 0.1079], ["Ti", 0.1653, 0.7422, 0.4926], ["Ti", 0.0185, 0.4153, 0.6853], ["Tm", 0.2224, 0.0486, 0.384], ["O", 0.9981, 0.7522, 0.5162], ["Ti", 0.7663, 0.4778, 0.8738], ["O", 0.6193, 0.1259, 0.4395], ["O", 0.0907, 0.0119, 0.0474], ["Ti", 0.1377, 0.0376, 0.8876], ["Ti", 0.5254, 0.9871, 0.4105], ["Ti", 0.6457, 0.6454, 0.0744], ["O", 0.7323, 0.4844, 0.0532], ["Ti", 0.7498, 0.8865, 0.2455], ["O", 0.2473, 0.583, 0.8189], ["O", 0.1713, 0.3872, 0.6314], ["O", 0.1779, 0.7176, 0.6492], ["O", 0.5217, 0.7451, 0.091], ["O", 0.1465, 0.1396, 0.5322], ["O", 0.5181, 0.9356, 0.5574], ["O", 0.4233, 0.2807, 0.8997], ["O", 0.248, 0.8684, 0.4436], ["O", 0.0117, 0.2321, 0.6839], ["O", 0.9164, 0.5383, 0.9304], ["O", 0.2313, 0.1451, 0.8048], ["O", 0.4055, 0.0916, 0.4166], ["O", 0.2844, 0.7842, 0.1765], ["Ti", 0.9908, 0.682, 0.2661], ["O", 0.7173, 0.1853, 0.2376], ["O", 0.6452, 0.5945, 0.2371], ["Tm", 0.6789, 0.3881, 0.2272], ["Tm", 0.003, 0.7854, 0.7183], ["O", 0.6464, 0.8919, 0.8025], ["O", 0.0483, 0.3637, 0.064], ["O", 0.6169, 0.376, 0.5878], ["O", 0.0137, 0.807, 0.1486], ["O", 0.0944, 0.3796, 0.2959], ["O", 0.5894, 0.2799, 0.0885], ["O", 0.8721, 0.7837, 0.3275], ["O", 0.8146, 0.2005, 0.5644], ["O", 0.6584, 0.8265, 0.3669], ["O", 0.255, 0.2614, 0.1094], ["O", 0.3171, 0.027, 0.2129], ["O", 0.8635, 0.9878, 0.1803], ["O", 0.4602, 0.5301, 0.6841], ["Ti", 0.5864, 0.5575, 0.6168], ["Ti", 0.7626, 0.9843, 0.8649], ["O", 0.8087, 0.9981, 0.3947], ["O", 0.3583, 0.2242, 0.6276], ["O", 0.1453, 0.8982, 0.8042], ["O", 0.5352, 0.5983, 0.459], ["Ti", 0.2573, 0.7585, 0.8218], ["O", 0.7582, 0.5446, 0.5346], ["Ti", 0.954, 0.3755, 0.3535], ["Ti", 0.771, 0.3657, 0.5677], ["Ti", 0.4062, 0.4816, 0.3568], ["Ti", 0.5048, 0.8846, 0.7029], ["O", 0.9411, 0.4131, 0.5284], ["O", 0.3257, 0.7731, 0.959], ["O", 0.9473, 0.2044, 0.3972], ["O", 0.7605, 0.3425, 0.4024], ["Ti", 0.2157, 0.2228, 0.6575], ["O", 0.8674, 0.8558, 0.8593], ["O", 0.2888, 0.6371, 0.4619], ["Ti", 0.0129, 0.9702, 0.1851], ["Ti", 0.7645, 0.1652, 0.3873], ["O", 0.7537, 0.7725, 0.1262]]}, "run_times": ["r²SCAN and HSE06 on the channel's crystal in our DFT code (8 atoms): 8 s on 16 vCPUs (Intel Xeon).", "melt and quench of the insulator on the channel with PET-MAD, 10 runs (267 atoms): 1,187 to 3,326 s each on 16 vCPUs (AMD EPYC, Intel Xeon).", "r²SCAN relaxation of the stack in our DFT code, 10 runs (363 atoms): 190 to 526 s each on 16 vCPUs (AMD EPYC, Intel Xeon).", "melt, quench and vibrations of the glass with PET-MAD, on its energy's gradient, 6 runs (116 atoms): 3,119 to 3,314 s each on 4 vCPUs (AMD EPYC).", "r²SCAN relaxation of the glass in our DFT code, 6 runs (116 atoms): 246 to 430 s each on 16 vCPUs (AMD EPYC).", "levels of the glass in our DFT code, once with HSE06 and twice with dielectric-dependent PBE0, 6 runs (116 atoms): 364 to 676 s each on 16 vCPUs (AMD EPYC, Intel Xeon)."]}